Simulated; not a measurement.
{"formula": "C5H10N2O", "space_group": "Cc", "property": "effective masses", "method": {"name": "r²SCAN+rVV10 without spin–orbit coupling or phonons, as the bare bands' conductivity masses, averaged over each edge's carriers at 300 K", "program": "The DFT code and BoltzTraP2 26.3.1"}, "notes": ["A carrier's mass is the harmonic mean over directions.", "The distance to the next band is the least at one k-point, among the states within 0.1 eV of the edge.", "Values are capped at 50 mₑ. A heavier mass is only rough, and the interpolation's noise can make it far too light.", "Coordinates of k are in the reciprocal axes of the conventional cell.", "The remaining notes are on the crystal's structure and ground state.", "In a crystal of molecules, the gap in r²SCAN+rVV10 was typically 35 to 45% narrower than by G₀W₀ in our tests."], "values": {"electron_mass_mₑ": 3.4, "electron_masses_by_direction_mₑ": {"along c": 1.9, "along b": 5.4, "normal to the bc plane": 6.1}, "electron_density_of_states_mass_mₑ": 4.4, "effective_density_of_conduction_states_at_300_K_per_cm3": 2.3e+20, "conduction_bottom_at": "near k = (0, 0.19, 0)", "distance_to_the_next_conduction_band_eV": 0.0, "hole_mass_mₑ": 4.3, "hole_masses_by_direction_mₑ": {"along c": 1.6, "normal to the bc plane": 19, "along b": "over 50"}, "hole_density_of_states_mass_mₑ": 9.4, "effective_density_of_valence_states_at_300_K_per_cm3": 7.2e+20, "valence_top_at": "zone-boundary point k = (0.5, 0.5, −0.5)", "distance_to_the_next_valence_band_eV": 0.0}, "structure": {"cell": {"a": 13.059, "b": 10.871, "c": 4.5, "beta": 104.95}, "sites": [["C", "4a", 0, 0.1261, 0], ["C", "4a", 0.0085, 0.2872, 0.3022], ["C", "4a", 0.0498, 0.3767, 0.5534], ["C", "4a", 0.3113, 0.3346, 0.1589], ["C", "4a", 0.4077, 0.3084, 0.4102], ["H", "4a", 0.0258, 0.043, 0.9113], ["H", "4a", 0.0809, 0.3297, 0.7725], ["H", "4a", 0.1137, 0.433, 0.5083], ["H", "4a", 0.1347, 0.1555, 0.3798], ["H", "4a", 0.2445, 0.3601, 0.2518], ["H", "4a", 0.2466, 0.0236, 0.7505], ["H", "4a", 0.287, 0.2543, 0.0114], ["H", "4a", 0.3122, 0.117, 0.5886], ["H", "4a", 0.326, 0.4103, 0.0156], ["H", "4a", 0.486, 0.0622, 0.0752], ["O", "4a", 0.2445, 0.0678, 0.5572], ["N", "4a", 0.0629, 0.1878, 0.2474], ["N", "4a", 0.4146, 0.2076, 0.6004]], "relaxed_in": "r²SCAN+rVV10", "starting_structure": "a measured one from the Crystallography Open Database"}, "ground_state": {"method": "r²SCAN+rVV10", "program": "dft", "energy_above_hull_meV_per_atom": 93, "magnetic_order": "none"}, "notes_on_the_results": {"notes": ["Holes, whose edge lies at the zone-boundary point k = (0.5, 0.5, −0.5): 1.59 mₑ along c, 18.8 normal to the bc plane and 92 along b, with a harmonic mean of 4.32. Their density-of-states mass, with all bands and valleys, is 9.42 mₑ. At the edge's own wavevector, the next band lies 0.06 eV lower. Among the states within 0.1 eV of the edge, that vertical distance falls to zero.", "The remaining notes are on the crystal's structure and ground state.", "Its volume ends 8% smaller than in the measured structure from which it began. The calculation leaves out thermal and zero-point expansion."], "on_the_method": {"known_error": "We have no test on crystals of molecules or on bands as narrow as its electrons' and holes', whose masses depend strongly on the functional, and whose real carriers often hop as small polarons."}}, "run_times": {"this_property": ["r²SCAN+rVV10 single point with band energies, 6 runs (36 atoms, 36 k-points): from 6 s (bands at 1 k-point) to 47 s (bands at 320 k-points) on 16 vCPUs (AMD EPYC), summing to 3.0 min.", "BoltzTraP2, band interpolation and Boltzmann transport (36 atoms, 5 bands, 422 irreducible k-points): 5 s on 4 vCPUs (AMD EPYC).", "Together these used 48 vCPU-minutes."]}}